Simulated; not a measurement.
{"material": "amorphous LaAlO₃", "defect": "interstitial Au", "method": "These results are calculated by density functional theory, in the hybrid HSE06 unless a key names another functional. The film is modelled by 6 periodic cells, with no surface, which were chosen from 8 for a low energy and a wide gap. First the learned potential PET-MAD-S 1.6 quenched them from the melt at about 60 K/ps, with springs to keep hot anions from pairing. r²SCAN then aged each by keeping whichever of over 100 local disturbances lowered it, and r²SCAN+rVV10 relaxed it to zero stress. Plain r²SCAN then relaxed its atoms once more. Each site is a random hollow of a cell. The film only relaxes about the defect, and isn't melted or annealed with it, so an impurity that was there during growth may be bonded otherwise. The search can move the defect by a bond or more, and to another place at each charge. Our plane-wave PAW DFT code relaxed each charge at fixed volume and spin, first in r²SCAN (500 eV) from distorted starts and from the neighbouring charges' structures, and then in HSE06 (450 eV) from the best of those, at the k-point (¼, ¼, ¼), with Γ too for the band edges. Spin–orbit coupling and zero-point motion are left out. Charged cells have Kumagai and Oba's correction, and vertical levels that of Gake et al., both in our own code, with the film's dielectric constants from perturbation theory in r²SCAN, at Γ in one to three of its cells.", "known_error": "In our tests, mostly on vacancies, H and main-group guests in oxides and nitrides, a site's thermodynamic level in HSE06 moved by 0.05 eV in VASP at the same structures (root mean square), by 0.2 in a cell four times as large, and by 0.2 with 60% more starts, which moved a mean of six sites by 0.1. Most hardly moved, and a few by 1 eV or more. Those starts moved HSE06's vertical levels by 0.4 eV, and formation energies in both HSE06 and r²SCAN by 0.2, apart from two sites in Si₃N₄. Where we compared them, HSE06's gaps of such cells lay from about 1.5 eV under measured ones (SiO₂ and AlN) to about 1 over (Nb₂O₅), so whether a level near an edge is in a real film's gap isn't settled.", "check_against_measurements": "In HSE06, eleven vertical levels in amorphous oxides were 0.9 eV from measured absorption, photoemission and detrapping energies (root mean square), which misses our bar of 0.6, though an absorption also has the attraction that these leave out. The error in a change was 1.2 eV, against 2.1 for predicting none. HSE06's thermodynamic levels in two silicate glasses failed against redox potentials in melts: under 80% of pairs were in order, and changes were worse than predicting none. A melt compensates each charge and these cells don't, and the errors follow the defect's charge, by about 1 eV for each unit.", "definitions": "A level is the Fermi level at which two relaxed charges are equal in energy, whatever barrier lies between them. A vertical level keeps the atoms of its first charge, and has no attraction between electron and hole. Each method's edges are its own highest filled and lowest empty levels of the same cell with nothing added. They can be tail states, and they and the film's own traps can lie on the miscoordinated atoms that a fast quench leaves. U is the level at which a charge gains an electron less that at which it loses one. It is given only at sites where every carrier is on or beside the defect, and the spin on the Au changes in both steps with no bond between anions made or broken, so its mean needn't be the difference of the mean levels. A carrier counts as spread if under about half of it lies in a sphere of 15 atoms' volume. So small a cell can't hold a shallow, hydrogen-like state. A state with no unpaired electron is spin-restricted. Each method has its own state of each charge, which is the lowest that it found, except that one with a spread carrier has to be 0.7 eV lower to count, and one with a carrier trapped elsewhere 0.5 eV. Charges that weren't tried can be lower, as the film itself can trap further carriers. A bond is any contact within 0.45 Å of the covalent radii's sum that no third atom bridges at over 80°. Formation energies have the Fermi level at the method's own valence edge, and exchange atoms with fcc Au. They leave out what the glass itself gained, where undoing the defect shows a gain. If the Au held all the change, its formal valence would be the charge. An atom's spin or share is that in its Voronoi cell.", "charges_tried": ["+3", "+2", "+1", "0", "−1"], "site": "5 of 6", "place_angstrom": [1.43, 8.26, 1.63], "the_host_cells_atoms_by_number_of_bonds_in_r2scan": {"Al": {"4": 17, "5": 4}, "La": {"5": 2, "6": 3, "7": 13, "8": 3}, "O": {"3": 23, "4": 38, "5": 2}}, "structure_before_relaxing_made_from_the_r2scan_host": {"lattice_angstrom": [[12.096, -0.073, 0.108], [-0.079, 11.02, -0.047], [0.104, -0.046, 11.244]], "positions_angstrom": {"Al1": [0.77, 8.32, 5.55], "Al2": [2.89, 8.77, 4.11], "Al3": [4.6, 5.72, 1.09], "Al4": [5.71, 1.34, 2.55], "Al5": [9.34, 0.6, 2.74], "Al6": [5.94, 9.63, 8.11], "Al7": [11.64, 0.06, 6.78], "Al8": [9.26, 5.46, 4.61], "Al9": [7.1, 4.08, 8.03], "Al10": [11.42, 5.72, 6.35], "Al11": [1.93, 6.3, 7.54], "Al12": [6.08, 7.78, 10.46], "Al13": [5.08, 6.49, 6.6], "Al14": [11.59, 6.5, 3.32], "Al15": [3.02, 8.82, 7.15], "Al16": [7.51, 5.33, 10.33], "Al17": [8.92, 10.6, 7.87], "Al18": [7.37, 9.77, 1.69], "Al19": [12.08, 1.27, 9.54], "Al20": [9.85, -0.16, 10.96], "Al21": [2.77, 9.16, 10.23], "La22": [2.31, 1.0, 4.18], "La23": [10.64, 4.57, 9.66], "La24": [2.7, 2.01, 0.45], "La25": [9.86, 9.1, 4.39], "La26": [9.48, 7.28, 0.85], "La27": [8.74, 2.22, 5.39], "La28": [1.43, 6.04, 11.43], "La29": [11.6, 3.18, 2.11], "La30": [7.63, 3.83, 2.19], "La31": [2.76, 5.39, 3.71], "La32": [8.23, 7.25, 7.61], "La33": [3.66, 0.78, 8.26], "La34": [4.22, 4.38, 9.4], "La35": [6.47, 6.92, 3.92], "La36": [6.75, 1.45, 10.27], "La37": [4.19, 9.48, 1.5], "La38": [0.3, 10.07, 1.31], "La39": [5.9, 10.49, 5.09], "La40": [1.32, 3.11, 7.17], "La41": [5.02, 3.24, 5.57], "La42": [11.62, 8.39, 9.1], "O43": [11.49, 2.68, 8.63], "O44": [7.3, 10.29, 7.16], "O45": [4.6, 9.65, 7.0], "O46": [2.32, 9.49, 5.63], "O47": [11.35, 8.01, 2.48], "O48": [9.45, 2.34, 2.91], "O49": [8.75, 7.04, 5.16], "O50": [3.62, 3.14, 7.52], "O51": [7.16, 2.69, 7.01], "O52": [4.24, 8.27, 10.6], "O53": [6.11, 10.66, 2.53], "O54": [11.71, 9.58, 5.78], "O55": [2.76, 3.28, 4.66], "O56": [4.47, 2.16, 10.04], "O57": [4.62, 8.75, 3.91], "O58": [11.27, 0.91, 11.1], "O59": [-0.23, -0.1, 8.42], "O60": [3.54, 6.91, 1.84], "O61": [8.41, 5.06, 8.61], "O62": [12.29, 3.92, 11.41], "O63": [4.32, 0.97, 5.65], "O64": [11.53, 6.98, 5.07], "O65": [2.51, 9.65, 8.6], "O66": [7.77, 4.57, 4.43], "O67": [1.98, 5.44, 9.04], "O68": [6.65, 3.78, 9.73], "O69": [1.1, 1.65, 2.17], "O70": [12.77, 1.2, 6.09], "O71": [11.29, 6.51, 10.73], "O72": [5.56, -0.17, 9.3], "O73": [1.31, 8.35, 10.8], "O74": [10.83, -0.25, 2.89], "O75": [5.66, 6.04, -0.34], "O76": [2.19, 9.79, 2.88], "O77": [5.73, 5.24, 2.34], "O78": [1.04, 5.3, 6.37], "O79": [2.63, 10.62, 0.06], "O80": [8.4, 11.07, 4.15], "O81": [8.85, 0.26, 9.56], "O82": [6.43, 9.0, 0.47], "O83": [10.46, 9.27, 11.1], "O84": [8.1, 8.48, 2.64], "O85": [10.34, 4.51, 5.63], "O86": [10.87, 6.28, 7.9], "O87": [10.03, 5.63, 3.01], "O88": [1.72, 1.71, 9.43], "O89": [9.61, 9.0, 7.96], "O90": [6.29, 7.61, 6.07], "O91": [1.84, 7.41, 4.37], "O92": [8.64, 4.79, 0.24], "O93": [3.54, 7.05, 7.26], "O94": [5.81, 5.16, 7.52], "O95": [4.0, 1.18, 2.36], "O96": [3.38, 4.54, 0.5], "O97": [6.25, 8.08, 8.74], "O98": [9.91, 0.51, 6.69], "O99": [7.94, 7.06, 10.34], "O100": [1.18, 7.84, 7.22], "O101": [4.66, 5.67, 5.09], "O102": [8.62, 0.02, 1.17], "O103": [6.44, 2.14, 1.2], "O104": [12.73, 5.33, 2.68], "O105": [6.43, 2.05, 4.0], "Au106": [1.43, 8.26, 1.63]}}, "gap_in_hse06_ev": 5.19, "gap_in_r2scan_ev": 4.09, "levels": [{"charges": "+3/+2", "above_valence_edge_in_hse06_ev": 1.24, "below_conduction_edge_in_hse06_ev": 3.95, "above_valence_edge_in_r2scan_ev": 0.41}, {"charges": "+2/+1", "above_valence_edge_in_hse06_ev": 0.97, "below_conduction_edge_in_hse06_ev": 4.22, "above_valence_edge_in_r2scan_ev": 0.34}, {"charges": "+1/0", "above_valence_edge_in_hse06_ev": 3.51, "below_conduction_edge_in_hse06_ev": 1.69, "above_valence_edge_in_r2scan_ev": 2.59}, {"charges": "0/−1", "above_valence_edge_in_hse06_ev": 2.39, "below_conduction_edge_in_hse06_ev": 2.81, "above_valence_edge_in_r2scan_ev": 1.55}, {"charges": "+3/+1", "above_valence_edge_in_hse06_ev": 1.11, "below_conduction_edge_in_hse06_ev": 4.09, "above_valence_edge_in_r2scan_ev": 0.38}, {"charges": "+1/−1", "above_valence_edge_in_hse06_ev": 2.95, "below_conduction_edge_in_hse06_ev": 2.25, "above_valence_edge_in_r2scan_ev": 2.07}], "vertical_levels": [{"from_charge": "+3", "to_charge": "+2", "above_valence_edge_in_hse06_ev": 3.28, "below_conduction_edge_in_hse06_ev": 1.91}, {"from_charge": "+2", "to_charge": "+3", "above_valence_edge_in_hse06_ev": -0.33, "below_conduction_edge_in_hse06_ev": 5.52, "notes_on_hse06": ["Here it lies within the valence band."]}, {"from_charge": "+2", "to_charge": "+1", "above_valence_edge_in_hse06_ev": 2.67, "below_conduction_edge_in_hse06_ev": 2.52}, {"from_charge": "+1", "to_charge": "+2", "above_valence_edge_in_hse06_ev": -0.33, "below_conduction_edge_in_hse06_ev": 5.52, "notes_on_hse06": ["Here it lies within the valence band."]}, {"from_charge": "0", "to_charge": "+1", "above_valence_edge_in_hse06_ev": 1.83, "below_conduction_edge_in_hse06_ev": 3.36}, {"from_charge": "0", "to_charge": "−1", "above_valence_edge_in_hse06_ev": 4.18, "below_conduction_edge_in_hse06_ev": 1.01}, {"from_charge": "−1", "to_charge": "0", "above_valence_edge_in_hse06_ev": 1.03, "below_conduction_edge_in_hse06_ev": 4.17}], "u_by_charge_in_hse06_ev": {"+2": -0.27, "+1": 2.53, "0": -1.12}, "states_in_hse06": [{"charge": "+3", "unpaired_electrons": 0, "carriers": "on or beside the defect", "lowest_of_the_charges_tried_at_fermi_levels": "below 1.11 eV", "formation_energy_in_r2scan_ev": 0.57, "correction_included_in_hse06_ev": 1.8, "bonds_of_the_added_Au": "O at 1.98, O at 2.00, O at 2.01, O at 2.02, La at 2.92 Å", "other_minima": [{"uncorrected_energy_over_this_in_hse06_ev": 0.82, "unpaired_electrons": 2, "carriers": "some trapped elsewhere in the film"}], "unpaired_electrons_tried_in_either_method": [0, 2], "starts": {"HSE06": 2, "r²SCAN": 17}, "largest_force_ev_per_angstrom": 0.023, "relaxed_positions_of_atoms_that_moved_over_0.15_angstrom": {"Al1": [0.69, 8.36, 5.69], "Al3": [4.61, 5.82, 0.95], "Al8": [9.29, 5.61, 4.5], "Al13": [5.02, 6.37, 6.53], "Al14": [11.77, 6.41, 3.29], "Al15": [3.07, 8.7, 7.24], "La23": [10.42, 4.53, 9.53], "La25": [9.73, 9.28, 4.65], "La28": [1.19, 5.59, 11.1], "La31": [2.97, 5.05, 3.44], "La33": [3.58, 0.71, 8.37], "La37": [4.35, 9.72, 1.5], "La38": [0.26, 10.34, 1.29], "O46": [2.32, 9.11, 5.65], "O47": [11.98, 7.84, 2.23], "O50": [3.59, 2.98, 7.57], "O52": [4.41, 8.42, 10.64], "O60": [3.78, 7.19, 1.74], "O61": [8.28, 5.15, 8.58], "O62": [11.92, 3.79, 11.34], "O64": [11.74, 7.03, 5.0], "O65": [2.44, 9.45, 8.69], "O66": [7.8, 4.77, 4.26], "O67": [1.97, 5.22, 8.91], "O71": [11.24, 6.48, 10.55], "O73": [1.6, 8.06, 11.11], "O76": [2.31, 9.89, 2.98], "O85": [10.36, 4.58, 5.46], "O86": [10.76, 6.26, 7.78], "O87": [10.11, 5.89, 2.94], "O91": [2.07, 7.29, 3.75], "O94": [5.68, 5.03, 7.48], "O100": [1.08, 7.71, 7.28], "O104": [12.76, 5.07, 2.7], "Au106": [1.85, 7.66, 1.8]}}, {"charge": "+2", "unpaired_electrons": 1, "carriers": "on or beside the defect", "formation_energy_in_r2scan_ev": 0.98, "correction_included_in_hse06_ev": 1.0, "bonds_of_the_added_Au": "O at 2.06, O at 2.11, O at 2.26, O at 2.42, La at 2.89 Å", "atoms_with_most_spin": [{"atom": "Au106", "spin": 0.45}, {"atom": "O73", "spin": 0.23, "from_the_added_atom_angstrom": 2.3, "bonds": "Al at 1.78, Au at 2.26, La at 2.51, La at 2.81, La at 2.82 Å"}, {"atom": "O91", "spin": 0.12, "from_the_added_atom_angstrom": 2.4, "bonds": "Al at 1.76, Al at 1.89, La at 2.40, Au at 2.42 Å"}], "other_minima": [{"uncorrected_energy_over_this_in_hse06_ev": 0.17, "unpaired_electrons": 1}], "unpaired_electrons_tried_in_either_method": [1], "starts": {"HSE06": 3, "r²SCAN": 14}, "largest_force_ev_per_angstrom": 0.02, "relaxed_positions_of_atoms_that_moved_over_0.15_angstrom": {"Al2": [3.01, 8.85, 4.2], "La23": [10.44, 4.52, 9.53], "La25": [9.77, 9.21, 4.59], "La28": [1.22, 5.67, 11.09], "La31": [2.69, 5.25, 3.78], "La37": [4.29, 9.67, 1.54], "La38": [0.24, 10.31, 1.26], "O47": [11.76, 7.87, 2.26], "O60": [3.68, 7.02, 1.95], "O62": [12.0, 3.82, 11.34], "O65": [2.47, 9.51, 8.69], "O67": [1.95, 5.29, 8.86], "O71": [11.21, 6.47, 10.56], "O73": [1.41, 8.17, 10.96], "O76": [2.29, 9.88, 2.97], "O78": [1.07, 5.27, 6.2], "O87": [9.94, 5.81, 2.94], "O104": [12.65, 5.12, 2.77], "Au106": [1.74, 7.68, 1.86]}}, {"charge": "+1", "unpaired_electrons": 0, "carriers": "on or beside the defect", "lowest_of_the_charges_tried_at_fermi_levels": "above 1.11 eV and below 2.95 eV", "formation_energy_in_r2scan_ev": 1.32, "correction_included_in_hse06_ev": 0.42, "bonds_of_the_added_Au": "O at 2.00, O at 2.09, La at 2.80, La at 2.97 Å", "unpaired_electrons_tried_in_either_method": [0, 2], "starts": {"HSE06": 1, "r²SCAN": 16}, "largest_force_ev_per_angstrom": 0.012, "relaxed_positions_of_atoms_that_moved_over_0.15_angstrom": {"Al3": [4.68, 5.52, 1.09], "Al4": [5.87, 1.43, 2.59], "La23": [10.43, 4.52, 9.51], "La28": [1.15, 5.63, 11.11], "La30": [7.85, 3.85, 2.16], "La31": [2.55, 5.32, 3.88], "La32": [8.14, 7.35, 7.52], "La35": [6.3, 6.87, 3.77], "La37": [4.33, 9.91, 1.49], "O52": [4.31, 8.43, 10.69], "O53": [6.25, 10.74, 2.6], "O60": [3.95, 6.62, 2.29], "O61": [8.29, 5.21, 8.56], "O62": [12.0, 3.75, 11.37], "O67": [1.95, 5.32, 8.86], "O71": [11.22, 6.45, 10.57], "O73": [1.42, 8.25, 10.99], "O77": [5.96, 5.08, 2.17], "O78": [1.06, 5.29, 6.22], "O95": [4.15, 1.25, 2.28], "O99": [7.86, 7.12, 10.45], "O103": [6.64, 2.13, 1.21], "Au106": [2.49, 7.58, 1.31]}}, {"charge": "0", "unpaired_electrons": 1, "carriers": "on or beside the defect", "formation_energy_in_r2scan_ev": 3.91, "bonds_of_the_added_Au": "O at 2.21, La at 2.83, Al at 2.84, La at 2.98, La at 3.08, La at 3.10 Å", "atoms_with_most_spin": [{"atom": "Au106", "spin": 0.43}, {"atom": "O60", "spin": 0.14, "from_the_added_atom_angstrom": 2.2, "bonds": "Al at 1.76, Au at 2.21, La at 2.56, La at 2.67, La at 3.01 Å"}], "other_minima": [{"uncorrected_energy_over_this_in_hse06_ev": 0.29, "unpaired_electrons": 1}], "unpaired_electrons_tried_in_either_method": [1], "starts": {"HSE06": 2, "r²SCAN": 16}, "largest_force_ev_per_angstrom": 0.019, "relaxed_positions_of_atoms_that_moved_over_0.15_angstrom": {"Al2": [2.95, 8.92, 4.23], "Al3": [4.7, 5.6, 1.11], "La23": [10.48, 4.51, 9.55], "La28": [1.23, 5.83, 11.12], "La30": [7.81, 3.82, 2.18], "La31": [2.6, 5.35, 3.85], "La35": [6.22, 6.93, 3.75], "La37": [4.26, 9.74, 1.52], "O46": [2.3, 9.6, 5.73], "O47": [11.17, 7.98, 2.47], "O57": [4.66, 8.93, 3.94], "O60": [4.15, 6.82, 2.25], "O62": [12.1, 3.84, 11.33], "O67": [1.98, 5.33, 8.88], "O69": [1.18, 1.8, 2.22], "O71": [11.16, 6.44, 10.62], "O73": [1.23, 8.24, 10.57], "O76": [2.21, 9.94, 3.0], "O77": [5.95, 5.06, 2.2], "O79": [2.5, 10.58, 0.12], "O91": [1.99, 7.49, 4.53], "O103": [6.6, 2.13, 1.2], "Au106": [2.15, 7.65, 1.82]}}, {"charge": "−1", "unpaired_electrons": 0, "carriers": "on or beside the defect", "lowest_of_the_charges_tried_at_fermi_levels": "above 2.95 eV", "formation_energy_in_r2scan_ev": 5.46, "correction_included_in_hse06_ev": -0.2, "bonds_of_the_added_Au": "Al at 2.58, Al at 2.75, La at 2.87, La at 2.94, La at 2.97 Å", "unpaired_electrons_tried_in_either_method": [0], "starts": {"HSE06": 1, "r²SCAN": 19}, "largest_force_ev_per_angstrom": 0.027, "relaxed_positions_of_atoms_that_moved_over_0.15_angstrom": {"Al3": [4.77, 5.83, 0.97], "Al8": [9.15, 5.57, 4.55], "Al12": [6.11, 7.89, 10.72], "Al13": [5.02, 6.44, 6.46], "Al18": [7.44, 9.89, 1.59], "La23": [10.48, 4.53, 9.56], "La28": [1.28, 5.85, 11.14], "La31": [2.45, 5.19, 3.99], "La32": [8.1, 7.38, 7.48], "La35": [6.27, 6.91, 3.63], "La37": [4.34, 9.7, 1.48], "O51": [7.24, 2.81, 6.89], "O52": [4.25, 8.41, 10.64], "O53": [6.24, 10.67, 2.64], "O55": [2.71, 3.19, 4.9], "O60": [5.59, 7.46, 1.36], "O61": [8.26, 5.27, 8.59], "O62": [12.1, 3.89, 11.28], "O66": [7.66, 4.74, 4.31], "O67": [1.98, 5.31, 8.86], "O68": [6.73, 3.66, 9.62], "O69": [1.25, 1.95, 2.29], "O71": [11.2, 6.47, 10.59], "O72": [5.58, -0.05, 9.16], "O74": [10.97, -0.16, 2.85], "O75": [5.61, 5.89, -0.63], "O77": [5.6, 5.0, 2.28], "O82": [6.51, 9.63, 0.16], "O84": [8.18, 8.57, 2.48], "O85": [10.24, 4.55, 5.54], "O87": [9.92, 5.74, 2.95], "O96": [3.37, 4.7, 0.39], "O97": [6.3, 8.1, 8.89], "O99": [7.85, 7.11, 10.65], "O101": [4.55, 5.61, 4.98], "O102": [8.74, 0.13, 1.18], "O104": [12.59, 5.2, 2.72], "Au106": [2.8, 7.23, 1.86]}}]}